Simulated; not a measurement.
{"formula": "Ti6GaSn2", "space_group": "P-62m", "property": "orbital make-up of the electronic states", "method": {"name": "r²SCAN, with Löwdin's projections of the states", "program": "our DFT code", "known_error": "In our tests on 61 crystals, our DFT code and VASP agreed within 0.05 eV on a centre and 1 point on a share nine times in ten, but another choice of orbitals often changes a share by 10 to 60% of itself, and typically moves a centre by 0.1 eV, or by 0.3 for an early metal's d and 0.7 for a metal's p."}, "notes": ["Our DFT code projects the states on free atoms' orbitals, made orthogonal by Löwdin's method, and our own script averages over energy, so counts and shares are approximate.", "A shell's centre is the mean energy of the middle 80% of its filled states, over all its element's atoms, and its marks are the means around their 10% and 90% points. Its count includes its share of the bonds, so a formally empty shell has one too.", "Energies are from the Fermi level, and states are counted down to −17 eV. A shell may have gaps between its marks, so its centre is a mean and needn't be a level. Weight in a distant band can pull a mark far out, and the centre too.", "Densities of states are of both spins, and are converged to about 5%, except beside narrow peaks and in dips. Those at the Fermi level are averaged over about 0.1 eV, so beside a steep edge they take in its tail.", "The rest of the states lies in shells that aren't named, such as most elements' outer s, or in no orbital, as between the atoms. Most metals' empty p shells aren't projected on, so their neighbours' counts and shares take in part of that weight.", "These states are calculated without spin–orbit coupling, which would split Sn 5p."], "caution": "The crystal's structure or ground state is in some doubt; see the notes after the results.", "values": {"filled_shells": {"Ti 3d": {"electrons_per_atom": 2.9, "centre_eV": -1.18, "lower_mark_eV": -3.7, "upper_mark_eV": -0.3}, "Ga 4s": {"electrons_per_atom": 1.2, "centre_eV": -6.87, "lower_mark_eV": -7.6, "upper_mark_eV": -4.5}, "Ga 4p": {"electrons_per_atom": 2.8, "centre_eV": -2.23, "lower_mark_eV": -4.2, "upper_mark_eV": -1.0}, "Sn 5s": {"electrons_per_atom": 1.4, "centre_eV": -7.95, "lower_mark_eV": -9.1, "upper_mark_eV": -5.1}, "Sn 5p": {"electrons_per_atom": 3.2, "centre_eV": -2.74, "lower_mark_eV": -4.6, "upper_mark_eV": -1.2}}, "states_at_the_fermi_level_per_eV_per_atom": 0.7, "mean_states_per_eV_per_atom_in_ranges_from_the_fermi_level": {"−1.5 to 0 eV": 1.01, "−0.3 to 0 eV": 0.81, "0 to 0.3 eV": 0.58, "0 to 1.5 eV": 0.88}, "shares_at_the_fermi_level_percent": {"Ti 3d": 91, "Sn 5p": 3, "Ga 4p": 1, "the rest": 5}, "states_at_the_fermi_level_per_eV_per_atom_of_its_element": {"Ti 3d": 0.95, "Ga 4s": 0.007, "Ga 4p": 0.073, "Sn 5s": 0.006, "Sn 5p": 0.1}}, "structure": {"cell": {"a": 7.272, "c": 3.578}, "sites": [["Ti", "3f", 0.3896, 0, 0], ["Ti", "3g", 0.7528, 0, 0.5], ["Ga", "1a", 0, 0, 0], ["Sn", "2d", "1/3", "2/3", 0.5]], "relaxed_in": "r²SCAN", "starting_structure": "a calculated one from the Alexandria database"}, "ground_state": {"method": "r²SCAN", "program": "our DFT code", "energy_above_hull_meV_per_atom": 52, "magnetic_order": "antiferromagnetic"}, "notes_on_the_results": {"notes": ["Within 1.5 eV of the Fermi level the density of states, per eV and atom and averaged over about 0.1 eV, is highest (2.07) at −0.70 eV. It stays above half of that from −0.97 to −0.38 eV. Within 1.5 eV of the Fermi level it is lowest (0.35) at −1.30 eV.", "The remaining notes are on the crystal's structure and ground state.", "Only some starts reach its moments, and DFT often gives such a metal moments that the real one lacks, so this one's may not be real.", "In its magnetic order, a distortion strains the crystal by up to 0.3% and shifts atoms by up to 0.01 Å, which is averaged out in the structure that is given."]}, "run_times": {"this_property": ["Our DFT code, r²SCAN single point with density of states (18 atoms, 6×6×6 k-mesh, 11×11×11 k-mesh for the density of states, spin-polarised): 3.3 min on 16 vCPUs (AMD EPYC)."]}}